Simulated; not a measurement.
{"formula": "LaPdAl6", "space_group": "P4/mmm", "property": "Bader charges", "method": {"name": "r²SCAN, with Bader's analysis of the density", "program": "our DFT code", "known_error": "In our tests on over 100 crystals, our DFT code's and VASP's mean charges of an element differed by 0.01 e in the median, and by about 0.3 e at most, in perchlorates, where our DFT code's match a calculation with all the electrons."}, "notes": ["A Bader charge is not an oxidation state: in a salt it's usually smaller, and in an alloy it also counts how the atoms share the space.", "Our own script averages the atoms' charges, and gives any maximum of the density on a bond between two like atoms of a non-metal or metalloid to those atoms.", "Electrons between the atoms, as in an electride, count as an atom's unless the density has a maximum there."], "caution": "Some of these results are doubtful; see the notes after them.", "structure": {"cell": {"a": 4.326, "c": 8.338}, "sites": [["La", "1a", 0, 0, 0], ["Pd", "1b", 0, 0, 0.5], ["Al", "2h", 0.5, 0.5, 0.1505], ["Al", "4i", 0, 0.5, 0.3349]], "relaxed_in": "r²SCAN", "starting_structure": "a calculated one from the Alexandria database"}, "values": {"mean_charges_e": {"La": 1.34, "Pd": -3.48, "Al": null}, "mean_basin_volumes_Å3": {"La": 23.6, "Pd": 33.9, "Al": 15.9}, "electrons_outside_the_atoms_per_formula_unit": null}, "ground_state": {"method": "r²SCAN", "program": "our DFT code", "energy_above_hull_meV_per_atom": 0, "magnetic_order": "none"}, "notes_on_the_results": {"notes": ["The density has maxima away from the nuclei, whose 0.61 electrons per formula unit belong to no atom.", "Some are so faint that a small change of the density could remove them. Al has +0.46 e with them and about +0.36 without, so its charge is not settled.", "The basins leave out 2% of the cell, where the density is under 0.001 electrons per bohr³ or belongs to no atom."]}, "run_times": {"this_property": ["Our DFT code, r²SCAN single point with Bader charges (8 atoms, 512 k-points): 24 s on 4 vCPUs (AMD EPYC)."]}}